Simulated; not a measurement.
{"formula": "SiC", "crystal": "4H-SiC", "space_group": "P6_3mc", "property": "how much a point defect lowers the lattice thermal conductivity", "of": {"defect": "Ru on Si's site", "site": "2b (0.3333, 0.6667, 0.25)", "charge": 1, "unpaired_electrons": 1, "guest's_distance_from_that_site_in_r²SCAN_Å": 0.02, "masses_amu": {"Ru": 101.1, "Si": 28.1}, "1e20_per_cm3_as_percent_of_the_atoms": 0.1}, "series": ["Defects on Si's site in 4H-SiC, at a charge of +1, as scatterers of heat", "Ru on Si's site in 4H-SiC, at each charge, as a scatterer of heat", "Ru on Si's site in different crystals, at a charge of +1, as a scatterer of heat"], "method": {"programs": "VASP 6.6.1 for the forces, phono3py 4.13 for three-phonon scattering and the Boltzmann equation, FourPhonon 1.3 for four-phonon scattering, and our own scripts for the sum over the three lowest branches, isotope scattering (by Tamura's formula), relaxations, force constants and T-matrix", "steps": ["The defect's spin and starting structure were taken from a separate search of ours in VASP, among several structures. By that search's energies in r²SCAN, set against HSE06's band edges, this is its stable charge for Fermi levels from 0.29 to 0.92 eV above the valence-band top, in a gap of 3.14 eV.", "It was relaxed in r²SCAN in supercells of 72 and 256 sites, and from r²SCAN's structure in HSE06 and in PBEsol in 72, each at that method's own lattice constants, in a uniform background charge, with its spin held. Since one k-point can distort a defect in the small supercell, r²SCAN relaxed it there with 3 symmetric ones, and the force that one alone then leaves was taken out of the other two methods' relaxations. Its distances and stretching constants are given for the large supercell in r²SCAN, and for the small one in the other two. ", "In each of those, force constants were calculated for the guest and its first neighbours, and for any far-moved or spin-bearing atoms and their neighbours, by moves of ±0.02 Å, with symmetry used for equivalent atoms. In r²SCAN's small supercell that was done for the nearest 17 atoms, out to about the second neighbours, and every method takes the outer ones' part from there. HSE06 and PBEsol take the change from the small supercell to the large one from r²SCAN. Further out, to about 8 Å, the change in the force constants comes from the defect's strain and the pure crystal's third-order constants.", "Each phonon's rate of scattering is the T-matrix's, which holds to all orders for one defect in an endless crystal (after Mingo and others, 2010). It's averaged over the defect's orientations, multiplied by the concentration, and added to the phonon's other rates. A rate that is given for a frequency is a weighted mean over the phonons within about 12% of it, each scaled to it as the fourth power (or within about 20% and as the square, for the pure crystal's). So near a sharp resonance it can be far from the rate at that very frequency. Mass and bonds interfere, so their separate parts don't add up to the whole. A resonance here is a frequency at which one scattering channel's phase shift rises through an odd multiple of π/2, where that channel scatters as strongly as it can. It may be sharp or very broad, and is counted only if the shift goes on by at least 0.1π before it falls back. The shifts are found with the crystal's spectrum smoothed over about 0.2% of its highest frequency, so a resonance that needs a sharper feature of that spectrum, such as a flat band's edge, isn't counted. In 200 tests on coarser grids of frequencies and wavevectors, 96% gave the same result within 3%. In the others the lowest resonance moved by up to 60%, or was found on only one grid.", "The pure crystal was relaxed in each method, at 0 K and with no thermal expansion. HSE06's was relaxed in r²SCAN with the hybrid's change in the forces and stress added, as found in a supercell of 72 atoms.", "Its harmonic force constants come from moving each atom by ±0.02 Å, in r²SCAN in a supercell of 256 atoms. HSE06's and PBEsol's are those, plus the method's own difference from r²SCAN in 72 atoms. Each supercell has one k-point, away from Γ, and a cutoff of 420 eV. The dipoles' long-range part has VASP's Born charges in PBEsol, and the electronic permittivity in r²SCAN from our DFT code. It's multiplied by 1.02 in HSE06 and 0.92 in PBEsol, as fitted to their distant force constants.", "Its third- and fourth-order constants were fitted to the forces in small, randomly shaken supercells, in r²SCAN and in PBEsol. HSE06 has no fit of its own. It takes r²SCAN's, with the third order multiplied by 1.03, the ratio of the two methods' cubic forces in one shaken supercell.", "The conductivity is the lattice's alone, with three-phonon, four-phonon and natural isotope scattering, and is a mean over directions unless one is named. Relaxation times were summed over a mesh of 3,703 wavevectors, except in the three lowest branches, which our own script summed over 6,000 distinct ones that crowd towards Γ. There the three- and four-phonon rates are interpolated, with the three-phonon ones near Γ calculated on meshes two and four times as fine. For longer waves than were calculated, both are taken to fall as the square of the frequency. What the full solution of the Boltzmann equation adds to the relaxation times' result was taken from a mesh of 1,125 wavevectors, and the tunnelling between branches was added."], "known_error": "This method missed our pass mark against measurements at 300 K. For 11 impurities that give few free carriers, r²SCAN's added thermal resistivity is typically off by a factor of 1.6, either way, where the mark was 1.5. The worst three are off by 2.5 to 3, and the conductivity itself typically by 22%. Of 21 pairs of their samples that differ clearly, 15 are in the right order. A twelfth impurity gave no result. It's much worse for dopants that give free carriers. For five in Si, 3C-SiC and GaN, the measured added resistivity is typically four times r²SCAN's, and can be far more, probably because the carriers' own scattering is left out. So these values aren't those of a crystal with that many free carriers. The change in the force constants is cut off beyond the nearest atoms, in every method alike. Against r²SCAN's own forces for a frozen sound wave, on ten dopants, that put the bonds' part of the scattering off by about 10% in the middle of the acoustic band, and by a typical factor of 1.5 (2.7 at worst) at the lowest frequencies tested, either way. Against published calculations of 12 defects, r²SCAN's added resistivity is within 40% for nine. For three shallow dopants it's about two to four times smaller than theirs, which we haven't explained."}, "results": {"r²SCAN": {"mean_conductivity_at_300_K_without_free_carriers_W_per_m_K": {"pure": 412, "1e17 per cm³": 408, "1e18 per cm³": 382, "1e19 per cm³": 295, "1e20 per cm³": 155, "1e21 per cm³": 51.5}, "defects_per_cm3_that_lower_it_by": {"a tenth": 1.5e+18, "half": 4.5e+19}, "with_1e20_defects_per_cm3": {"fall_at_300_K_percent": 62, "added_thermal_resistivity_at_300_K_m_K_per_kW": 4.0, "conductivity_at_300_K_with_part_of_the_scattering_W_per_m_K": {"the change of mass alone": 173, "the change of the bonds alone": 275}, "other_conductivities_W_per_m_K": {"across c, at 300 K": {"pure": 438, "with_defects": 159}, "along c, at 300 K": {"pure": 360, "with_defects": 146}, "at 200 K": {"pure": 898, "with_defects": 239}, "at 400 K": {"pure": 260, "with_defects": 118}, "at 600 K": {"pure": 150, "with_defects": 82.8}, "with boundaries that limit free paths to 20 nm, at 300 K": {"pure": 32.1, "with_defects": 24.9}, "with boundaries that limit free paths to 100 nm, at 300 K": {"pure": 93.8, "with_defects": 51.5}, "with boundaries that limit free paths to 1000 nm, at 300 K": {"pure": 233, "with_defects": 82.8}}, "below_which_half_of_the_heat_is_carried_by_relaxation_times_at_300_K": {"frequency_THz": {"pure": 5.1}, "free_path_nm": {"pure": 700}}, "mean_scattering_rates_of_phonons_at_300_K_per_ns": {"2 THz": {"by_the_defects": 0.87, "by_their_mass_alone": 0.59, "by_their_bonds_alone": 0.093, "in_the_pure_crystal": 1.9}, "3 THz": {"by_the_defects": 9.6, "by_their_mass_alone": 4.2, "by_their_bonds_alone": 0.49, "in_the_pure_crystal": 6.6}, "4 THz": {"by_the_defects": 270, "by_their_mass_alone": 24, "by_their_bonds_alone": 1.6, "in_the_pure_crystal": 6.6}, "6 THz": {"by_the_defects": 160, "by_their_mass_alone": 360, "by_their_bonds_alone": 19, "in_the_pure_crystal": 22}, "8 THz": {"by_the_defects": 75, "by_their_mass_alone": 90, "by_their_bonds_alone": 110, "in_the_pure_crystal": 30}, "12 THz": {"by_the_defects": 88, "by_their_mass_alone": 63, "by_their_bonds_alone": 63, "in_the_pure_crystal": 100}}}, "lowest_resonance": {"frequency_THz": 4.3}, "the_guest's_neighbours": [{"to": "3 C", "distance_Å": 1.97, "stretching_constant_eV_per_Å2": 11.6}, {"to": "1 C", "distance_Å": 1.98, "stretching_constant_eV_per_Å2": 11.7}], "Si's_neighbours_in_the_pure_crystal": [{"to": "4 C", "distance_Å": 1.89, "stretching_constant_eV_per_Å2": 10.0}], "principal_stiffnesses_against_moving_that_atom_alone_eV_per_Å2": {"Ru": [19.7, 20.2, 28.4], "Si in the pure crystal": [25.7, 26.5, 26.5]}}, "HSE06": {"mean_conductivity_at_300_K_without_free_carriers_W_per_m_K": {"pure": 454, "1e17 per cm³": 449, "1e18 per cm³": 416, "1e19 per cm³": 316, "1e20 per cm³": 163, "1e21 per cm³": 53.7}, "defects_per_cm3_that_lower_it_by": {"a tenth": 1.3e+18, "half": 4e+19}, "with_1e20_defects_per_cm3": {"fall_at_300_K_percent": 64, "added_thermal_resistivity_at_300_K_m_K_per_kW": 3.9, "conductivity_at_300_K_with_part_of_the_scattering_W_per_m_K": {"the change of mass alone": 182, "the change of the bonds alone": 301}, "other_conductivities_W_per_m_K": {"across c, at 300 K": {"pure": 482, "with_defects": 168}, "along c, at 300 K": {"pure": 396, "with_defects": 154}, "at 200 K": {"pure": 973, "with_defects": 248}, "at 400 K": {"pure": 287, "with_defects": 125}, "at 600 K": {"pure": 165, "with_defects": 88.2}, "with boundaries that limit free paths to 20 nm, at 300 K": {"pure": 33.0, "with_defects": 25.6}, "with boundaries that limit free paths to 100 nm, at 300 K": {"pure": 98.2, "with_defects": 53.4}, "with boundaries that limit free paths to 1000 nm, at 300 K": {"pure": 251, "with_defects": 86.4}}, "below_which_half_of_the_heat_is_carried_by_relaxation_times_at_300_K": {"frequency_THz": {"pure": 5.1}, "free_path_nm": {"pure": 820}}, "mean_scattering_rates_of_phonons_at_300_K_per_ns": {"2 THz": {"by_the_defects": 0.86, "by_their_mass_alone": 0.59, "by_their_bonds_alone": 0.089, "in_the_pure_crystal": 1.8}, "3 THz": {"by_the_defects": 9.5, "by_their_mass_alone": 4.2, "by_their_bonds_alone": 0.46, "in_the_pure_crystal": 6.0}, "4 THz": {"by_their_mass_alone": 24, "by_their_bonds_alone": 1.5, "in_the_pure_crystal": 5.9}, "6 THz": {"by_the_defects": 160, "by_their_mass_alone": 350, "by_their_bonds_alone": 18, "in_the_pure_crystal": 20}, "8 THz": {"by_the_defects": 75, "by_their_mass_alone": 89, "by_their_bonds_alone": 100, "in_the_pure_crystal": 30}, "12 THz": {"by_the_defects": 88, "by_their_mass_alone": 63, "by_their_bonds_alone": 61, "in_the_pure_crystal": 91}}}, "lowest_resonance": {"frequency_THz": 4.3}, "the_guest's_neighbours": [{"to": "3 C", "distance_Å": 1.95, "stretching_constant_eV_per_Å2": 12.1}, {"to": "1 C", "distance_Å": 1.97, "stretching_constant_eV_per_Å2": 12.1}], "Si's_neighbours_in_the_pure_crystal": [{"to": "4 C", "distance_Å": 1.88, "stretching_constant_eV_per_Å2": 10.5}], "principal_stiffnesses_against_moving_that_atom_alone_eV_per_Å2": {"Ru": [20.4, 21.2, 29.0], "Si in the pure crystal": [26.4, 27.1, 27.1]}}, "PBEsol": {"mean_conductivity_at_300_K_without_free_carriers_W_per_m_K": {"pure": 415, "1e17 per cm³": 410, "1e18 per cm³": 378, "1e19 per cm³": 284, "1e20 per cm³": 147, "1e21 per cm³": 49.1}, "defects_per_cm3_that_lower_it_by": {"a tenth": 1.2e+18, "half": 3.7e+19}, "with_1e20_defects_per_cm3": {"fall_at_300_K_percent": 65, "added_thermal_resistivity_at_300_K_m_K_per_kW": 4.4, "conductivity_at_300_K_with_part_of_the_scattering_W_per_m_K": {"the change of mass alone": 167, "the change of the bonds alone": 270}, "other_conductivities_W_per_m_K": {"across c, at 300 K": {"pure": 440, "with_defects": 151}, "along c, at 300 K": {"pure": 363, "with_defects": 139}, "at 200 K": {"pure": 888, "with_defects": 224}, "at 400 K": {"pure": 262, "with_defects": 112}, "at 600 K": {"pure": 151, "with_defects": 78.8}, "with boundaries that limit free paths to 20 nm, at 300 K": {"pure": 31.6, "with_defects": 24.2}, "with boundaries that limit free paths to 100 nm, at 300 K": {"pure": 92.0, "with_defects": 49.4}, "with boundaries that limit free paths to 1000 nm, at 300 K": {"pure": 230, "with_defects": 78.7}}, "below_which_half_of_the_heat_is_carried_by_relaxation_times_at_300_K": {"frequency_THz": {"pure": 4.9}, "free_path_nm": {"pure": 850}}, "mean_scattering_rates_of_phonons_at_300_K_per_ns": {"2 THz": {"by_the_defects": 1.1, "by_their_mass_alone": 0.7, "by_their_bonds_alone": 0.12, "in_the_pure_crystal": 2.2}, "3 THz": {"by_the_defects": 14, "by_their_mass_alone": 5.2, "by_their_bonds_alone": 0.61, "in_the_pure_crystal": 6.0}, "4 THz": {"by_the_defects": 400, "by_their_mass_alone": 33, "by_their_bonds_alone": 2.1, "in_the_pure_crystal": 5.8}, "6 THz": {"by_the_defects": 120, "by_their_mass_alone": 300, "by_their_bonds_alone": 37, "in_the_pure_crystal": 23}, "8 THz": {"by_the_defects": 82, "by_their_mass_alone": 76, "by_their_bonds_alone": 92, "in_the_pure_crystal": 35}, "12 THz": {"by_the_defects": 93, "by_their_mass_alone": 60, "by_their_bonds_alone": 67, "in_the_pure_crystal": 100}}}, "lowest_resonance": {"frequency_THz": 4.0}, "the_guest's_neighbours": [{"to": "3 C", "distance_Å": 1.95, "stretching_constant_eV_per_Å2": 11.9}, {"to": "1 C", "distance_Å": 1.97, "stretching_constant_eV_per_Å2": 12.3}], "Si's_neighbours_in_the_pure_crystal": [{"to": "4 C", "distance_Å": 1.89, "stretching_constant_eV_per_Å2": 10.1}], "principal_stiffnesses_against_moving_that_atom_alone_eV_per_Å2": {"Ru": [19.2, 20.4, 27.7], "Si in the pure crystal": [24.6, 25.3, 25.3]}}}, "structure": {"host": {"cell_in_Å": {"r²SCAN": {"a": 3.076, "c": 10.071}, "HSE06": {"a": 3.069, "c": 10.048}, "PBEsol": {"a": 3.079, "c": 10.08}}, "sites_in_r²SCAN": [["Si", "2a", 0.0, 0.0, 0.0], ["Si", "2b", 0.3333, 0.6667, 0.25], ["C", "2a", 0.0, 0.0, 0.1874], ["C", "2b", 0.3333, 0.6667, 0.4381]], "starting_structure": "a calculated one from the Alexandria database"}, "the_guest's_place_in_r²SCAN_as_fractions_of_the_cell": [0.338, 0.669, 0.249], "nearby_atoms_in_r²SCAN_in_Å_from_the_guest_with_x_along_a_and_y_in_the_plane_of_a_and_b": [["Ru", 0.0, 0.0, 0.0], ["C", 1.61, 0.93, -0.64], ["C", -0.03, -1.86, -0.66], ["C", -1.62, 0.9, -0.66], ["C", 0.0, 0.0, 1.98], ["Si", -1.55, 2.69, 0.02], ["Si", 1.53, 0.88, -2.55], ["Si", 1.55, -2.69, 0.02], ["Si", 3.11, -0.02, 0.02], ["Si", 1.54, 2.7, 0.02], ["Si", -0.01, -1.79, -2.56], ["Si", 0.0, -1.81, 2.55], ["Si", -1.56, 0.88, -2.56], ["Si", -1.57, 0.9, 2.55], ["Si", 1.56, 0.9, 2.55], ["Si", -3.12, -0.02, 0.03], ["Si", -1.58, -2.69, 0.03]]}, "notes": {"on all the methods": ["These values are for this defect alone, spread at random, with no clusters or precipitates. The higher concentrations may be far more than the crystal can dissolve.", "A charged defect comes with free carriers or with other defects that balance its charge, and their own scattering is left out, as is any heat that carriers conduct. For a shallow dopant, the free carriers can scatter more than the dopant does.", "The charge's pull on the ions is included only within the supercell. In 16 tests in r²SCAN, carrying it on to 11 Å by Coulomb's law typically raised the added resistivity by about 10% (from −4 to +21%), so it's probably a little low here, unless other charges screen that pull. The rates at the lowest frequencies typically rose by half, and at most nearly threefold, while some others fell. In 56 more tests it moved the lowest resonance by over 10% in about a tenth, and at most by a factor of two.", "Scattering by the defect's spin, or by its hopping between equivalent distortions, is left out.", "Spin–orbit coupling is left out.", "In r²SCAN, the added resistivity at 1e20 per cm³ changes by 3.6% without the finest mesh of wavevectors, by relaxation times, and by 2.2% if the second neighbours' own force constants come from the strain alone.", "The pure crystal's own force constants and scattering rates were calculated once beforehand, in 392 core-hours, which the runs below leave out.", "VASP prints its BRMIX warning once in a charged cell's first, rough run, since that starts from neutral atoms' density. That one is harmless."], "on r²SCAN": ["Its highest filled level lies only 0.37 eV below the lowest empty one of that spin. The force constants are sensitive to that gap, and phonons may also scatter by exciting the electrons, which is left out."], "on HSE06": ["Force constants that should be equal differ from their mean by up to 1.28 eV/Å², or 4.8% of a host atom's stiffness, so they are rough.", "So these values are from a second study, with LMAXFOCKAE = 4 and PRECFOCK = Normal, which passes our test. The pure crystal's runs have our usual settings."], "on PBEsol": ["Force constants that should be equal differ from their mean by up to 1.14 eV/Å², or 4.6% of a host atom's stiffness, so they are rough.", "Its highest filled level lies only 0.11 eV below the lowest empty one of that spin. The force constants are sensitive to that gap, and phonons may also scatter by exciting the electrons, which is left out."]}, "run_times": ["r²SCAN relaxation in VASP, 3 runs (72 to 256 atoms): 695 to 2,782 s each on 32 vCPUs (AMD EPYC, Intel Xeon).", "r²SCAN relaxation in VASP (72 atoms): 116 s on 16 vCPUs (AMD EPYC).", "r²SCAN force constants in VASP, 5 runs (72 atoms): 417 to 1,675 s each on 16 vCPUs (AMD EPYC, Intel Xeon).", "the change in the force constants, and the supercell's stability, 7 runs: 1 to 2 s each on 4 vCPUs (AMD EPYC, Intel Xeon).", "r²SCAN force constants in VASP, 4 runs (256 atoms): 3,778 to 5,195 s each on 32 vCPUs (AMD EPYC, Intel Xeon).", "the T-matrix, and the Boltzmann equation in phono3py, 3 runs: 254 to 350 s each on 16 vCPUs (Intel Xeon).", "the scattering's phase shifts, for any resonances, 3 runs: 67 to 72 s each on 16 vCPUs (Intel Xeon).", "HSE06 relaxation in VASP, 2 runs (72 atoms): 1,814 to 3,004 s each on 16 vCPUs (AMD EPYC, Intel Xeon).", "HSE06 single point, with the orbitals' phases, in VASP (72 atoms): 1,993 s on 16 vCPUs (Intel Xeon).", "HSE06 relaxation in VASP (72 atoms): 1,366 s on 32 vCPUs (AMD EPYC).", "HSE06 single point, with the orbitals' phases, in VASP (72 atoms): 517 s on 32 vCPUs (AMD EPYC).", "HSE06 force constants in VASP, 3 runs (72 atoms): 2,695 to 4,556 s each on 32 vCPUs (AMD EPYC).", "PBEsol relaxation in VASP (72 atoms): 167 s on 16 vCPUs (AMD EPYC).", "PBEsol force constants in VASP, 2 runs (72 atoms): 242 to 874 s each on 16 vCPUs (AMD EPYC, Intel Xeon)."]}